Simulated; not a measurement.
{"material": "amorphous SiO₂/largely crystalline HfO₂ with an oxide layer of 50% Sr and 50% Zr", "family": "dipole layers between amorphous silica and largely crystalline hafnia", "design": {"dopant": "Zr", "codopant": "Sr", "share": 50}, "added_cations_1e14_per_cm2": {"Sr": 3.63, "Zr": 3.63}, "method": "Learned potentials made this structure. NEP89 quenched the two films, and PET-MAD relaxed them, and then, with every mass set to 25 u, melted the middle of the stack at 5000 K, held it at 3200 K for 4.5 ps, cooled it to 1400 K in 9 ps and then to 100 K, and relaxed it. r²SCAN at 500 eV (PAW, Γ point, dipole correction) then relaxed it for up to 12 steps, towards 0.12 eV/Å. Atoms tagged 0 stayed where the potentials put them, and those tagged 2 moved as one body. The undoped stacks' and crystalline oxides' values were calculated beforehand in the DFT code, with the same PAW files. A threshold shift is the vacuum step of a blank, which is the same stack with a layer of HfO₂, less this stack's.", "check_against_measurements": "This method missed its check: for six elements, differences between mean shifts were 0.32 V off, where 0.25 was allowed and predicting no change gives 0.44. That supports a large change's direction, and not its size. The other quantities are unchecked. Measured with Sr alone, in other stacks: the most negative of five caps of unknown dose (Kirsch et al., Applied Physics Letters, 2008), whose shifts were 0.25 to 0.6 V in size (Sivasubramani et al., VLSI Symposium 2007). No measured shift was compared for Zr.", "limits": "There is no silicon channel, gate metal or fixed charge, and the layer was put at the interface by hand. The potentials have no explicit long-range electrostatics. PET-MAD's energies favour large dipoles more than r²SCAN's do, so it probably exaggerates differences between layers. The slab's free faces can set its gap. The melt's height is fixed by an assumed volume for each oxide, which the added thickness mostly repeats.", "note": "This is one small glass. Its step scatters from glass to glass by 0.6 to 1.2 V, depending on the layer, so only the mean of many is a prediction. A state's shares are as the DFT code divides it among the atoms, and another division would give other shares.", "zero_of_the_shifts": "The blank only adds HfO₂ to HfO₂, which should shift nothing, yet its vacuum step lies 0.26 ± 0.05 V from that of the stack with no layer, for an unknown cause. So the zero of these shifts is unsure by about that much, and those from the blank were mostly more negative than the measured ones.", "threshold_shift_of_all_cells_V": {"mean": -0.602, "standard_error": 0.078, "cells": 128, "mean_from_the_stack_with_no_layer": -0.338}, "r2SCAN": {"vacuum_step_hafnia_less_silica_eV": -2.196, "slab_gap_eV": 3.035, "highest_filled_state_shares": {"O": 0.94, "Si": 0.05, "Hf": 0.0, "Zr": 0.0, "Sr": 0.02}, "lowest_empty_state_shares": {"O": 0.39, "Si": 0.0, "Hf": 0.54, "Zr": 0.06, "Sr": 0.0}, "threshold_shift_V": 0.83, "largest_force_left_eV_per_angstrom": 0.059, "dopants": {"Sr": {"effective_coordination_number": 5.27, "oxygen_bond_angstrom": 2.517, "share_of_its_oxygens_on_Si": 0.61, "share_of_its_oxygens_on_Hf": 0.44}, "Zr": {"effective_coordination_number": 4.66, "oxygen_bond_angstrom": 2.056, "share_of_its_oxygens_on_Si": 0.41, "share_of_its_oxygens_on_Hf": 0.53}}, "Si_O_Si_bridges": 41, "oxygens_on_one_Si": 14, "O_O_bonds": 0}, "structure_from_the_learned_potentials": {"cell_angstrom": [10.5, 10.5, 29.0], "elements": "O O O O O Si Si O Si Si Si Si O O O O O O Si O O O Si O Si Si O Si Si O O O O O O Si O O O O Si O O O O Si Si Si O O O Si Si Si O O O O O O O Si O O O Si O O Si Si O O Hf O O O Hf Hf O O O O Hf O O Hf O O Hf O Hf O O O Hf O O O O O Hf Hf O O O O O O O Hf O O O O O O O Hf Hf Hf Hf O O O O O Hf O O Hf Hf O O Hf Hf O O Hf Hf O Hf Hf O O Zr O Zr O O O Sr Sr O O Zr Sr O O O O Sr Zr O O", "tags": "00011101110100101100001110110011101000110001010010101100001001111000111112211211212111211122221112222112222221121112112221112222221211211211122111111111111111111111", "positions_angstrom": [[0.65, 7.372, 8.54], [7.923, 1.244, 8.769], [8.606, 9.774, 5.756], [9.375, 6.56, 14.0], [3.816, 10.128, 9.708], [7.13, 7.134, 9.89], [7.054, 9.508, 6.199], [5.864, 8.198, 10.054], [8.095, 2.86, 9.112], [2.679, 5.772, 14.372], [3.577, 5.791, 7.131], [3.053, 0.316, 13.979], [9.646, 9.429, 8.064], [1.666, 3.479, 5.204], [8.625, 7.794, 10.07], [0.365, 2.667, 7.302], [1.54, 4.164, 10.432], [1.724, 1.295, 14.138], [6.63, 6.561, 6.934], [2.725, 1.775, 6.826], [2.504, 6.864, 6.532], [7.392, 6.573, 8.379], [2.808, 0.972, 9.749], [0.134, 2.844, 12.242], [5.893, 4.344, 10.841], [6.426, 0.661, 8.506], [5.982, 0.829, 10.106], [10.481, 3.898, 11.064], [10.016, 9.482, 6.496], [9.395, 3.806, 5.431], [9.398, 3.292, 9.996], [6.647, 5.824, 10.834], [3.482, 8.025, 11.291], [0.58, 0.2, 6.312], [5.828, 3.309, 12.122], [1.262, 1.297, 7.315], [8.175, 3.65, 7.744], [7.003, 2.709, 5.505], [4.273, 4.563, 10.539], [3.127, 7.233, 13.842], [0.353, 3.848, 6.155], [1.536, 0.612, 8.744], [5.041, 6.431, 7.223], [2.391, 1.191, 11.264], [3.737, 4.37, 6.385], [1.182, 5.753, 17.0], [5.783, 1.675, 5.814], [3.136, 2.977, 5.82], [10.058, 5.369, 11.67], [4.432, 2.27, 5.087], [5.275, 9.823, 12.058], [7.929, 3.869, 6.158], [2.978, 4.162, 9.602], [2.509, 8.071, 12.58], [6.676, 9.743, 7.772], [6.801, 7.912, 6.029], [5.627, 1.62, 7.449], [6.175, 0.134, 5.372], [3.762, 4.68, 14.052], [0.434, 5.36, 6.772], [0.163, 8.031, 6.079], [10.053, 8.429, 9.323], [0.226, 9.242, 10.48], [1.237, 5.309, 13.725], [2.451, 9.625, 13.051], [0.928, 6.899, 6.985], [2.892, 5.455, 8.562], [7.207, 5.324, 6.047], [4.645, 9.086, 10.74], [0.071, 6.228, 12.955], [3.263, 2.566, 9.269], [2.42, 5.808, 15.991], [10.158, 2.508, 18.523], [1.554, 0.115, 21.9], [10.298, 8.22, 23.91], [6.846, 6.502, 20.173], [1.471, 1.005, 16.151], [3.301, 1.532, 22.384], [2.03, 9.25, 18.132], [10.361, 1.236, 20.238], [6.802, 0.162, 23.855], [5.176, 3.665, 18.073], [10.299, 6.78, 22.387], [8.58, 8.863, 18.107], [5.116, 1.114, 18.228], [8.529, 5.131, 19.727], [5.049, 7.895, 22.096], [3.274, 6.503, 20.278], [1.665, 10.469, 19.804], [3.432, 9.226, 20.193], [5.05, 9.368, 23.485], [8.561, 5.366, 21.901], [3.3, 0.162, 23.856], [8.547, 7.892, 22.099], [3.511, 2.442, 18.407], [0.892, 4.379, 17.78], [4.366, 1.243, 13.61], [6.796, 8.221, 23.913], [5.05, 2.646, 22.093], [6.802, 5.411, 23.856], [5.05, 4.118, 23.484], [1.371, 5.238, 19.848], [6.769, 1.244, 20.241], [10.303, 5.411, 23.86], [3.3, 5.413, 23.858], [3.301, 8.222, 23.911], [8.561, 0.115, 21.901], [1.552, 5.365, 21.901], [10.302, 0.16, 23.858], [6.847, 7.669, 18.379], [6.779, 3.961, 19.992], [8.551, 2.643, 22.098], [10.319, 3.891, 20.018], [10.487, 9.274, 19.669], [7.017, 7.574, 16.167], [1.55, 7.893, 22.1], [8.185, 6.142, 17.965], [3.444, 7.857, 18.742], [3.299, 6.782, 22.385], [6.798, 6.782, 22.387], [1.551, 9.368, 23.486], [5.002, 6.477, 18.302], [3.047, 2.397, 16.489], [7.789, 4.344, 15.254], [5.055, 0.119, 21.9], [10.302, 2.971, 23.908], [8.551, 9.366, 23.486], [6.799, 2.972, 23.909], [1.553, 2.643, 22.096], [1.553, 4.117, 23.485], [8.648, 10.222, 19.784], [3.303, 2.971, 23.91], [8.512, 3.636, 18.189], [5.044, 5.08, 19.729], [6.8, 1.533, 22.385], [10.23, 6.428, 20.206], [7.542, 1.396, 13.578], [8.554, 4.117, 23.485], [5.17, 10.33, 19.82], [5.083, 8.97, 18.118], [6.864, 2.443, 18.554], [10.302, 1.53, 22.384], [5.052, 5.368, 21.899], [3.346, 1.282, 20.182], [8.387, 6.229, 15.786], [6.861, 9.181, 19.913], [5.994, 1.223, 12.152], [6.916, 1.907, 16.365], [0.254, 9.879, 16.344], [10.174, 2.144, 16.202], [0.243, 0.396, 12.001], [5.583, 10.16, 16.056], [10.394, 6.644, 16.525], [3.205, 10.295, 15.515], [0.067, 8.518, 17.702], [5.091, 3.522, 15.499], [1.681, 6.71, 18.261], [6.733, 3.454, 9.776], [3.139, 4.061, 19.594], [1.508, 1.443, 18.272], [2.573, 3.146, 12.618], [8.36, 2.429, 15.178], [8.59, 1.144, 18.401], [0.974, 7.518, 12.473]]}, "structure_after_r2SCAN": {"cell_angstrom": [10.5, 10.5, 29.0], "elements": "O O O O O Si Si O Si Si Si Si O O O O O O Si O O O Si O Si Si O Si Si O O O O O O Si O O O O Si O O O O Si Si Si O O O Si Si Si O O O O O O O Si O O O Si O O Si Si O O Hf O O O Hf Hf O O O O Hf O O Hf O O Hf O Hf O O O Hf O O O O O Hf Hf O O O O O O O Hf O O O O O O O Hf Hf Hf Hf O O O O O Hf O O Hf Hf O O Hf Hf O O Hf Hf O Hf Hf O O Zr O Zr O O O Sr Sr O O Zr Sr O O O O Sr Zr O O", "tags": "00011101110100101100001110110011101000110001010010101100001001111000111112211211212111211122221112222112222221121112112221112222221211211211122111111111111111111111", "positions_angstrom": [[0.65, 7.372, 8.54], [7.923, 1.244, 8.769], [8.606, 9.774, 5.756], [9.508, 6.594, 13.74], [3.864, 10.133, 9.607], [7.184, 7.138, 9.884], [7.054, 9.508, 6.199], [5.971, 8.248, 10.0], [8.149, 2.842, 9.098], [2.853, 5.777, 14.125], [3.577, 5.791, 7.131], [3.208, 0.233, 13.656], [9.646, 9.429, 8.064], [1.666, 3.479, 5.204], [8.682, 7.764, 10.071], [0.365, 2.667, 7.302], [1.615, 4.078, 10.423], [1.86, 1.173, 13.911], [6.63, 6.561, 6.934], [2.725, 1.775, 6.826], [2.504, 6.864, 6.532], [7.392, 6.573, 8.379], [2.855, 0.973, 9.684], [0.137, 2.845, 12.269], [5.963, 4.354, 10.872], [6.426, 0.661, 8.506], [5.96, 0.839, 10.068], [10.544, 3.823, 11.009], [10.016, 9.482, 6.496], [9.395, 3.806, 5.431], [9.508, 3.169, 9.937], [6.68, 5.848, 10.847], [3.588, 7.958, 11.056], [0.58, 0.2, 6.312], [5.924, 3.344, 12.18], [1.262, 1.297, 7.315], [8.175, 3.65, 7.744], [7.003, 2.709, 5.505], [4.35, 4.511, 10.505], [3.24, 7.25, 13.608], [0.353, 3.848, 6.155], [1.536, 0.612, 8.744], [5.041, 6.431, 7.223], [2.467, 1.19, 11.205], [3.737, 4.37, 6.385], [1.368, 5.601, 16.681], [5.783, 1.675, 5.814], [3.136, 2.977, 5.82], [10.111, 5.317, 11.506], [4.432, 2.27, 5.087], [5.272, 9.813, 11.999], [7.929, 3.869, 6.158], [3.041, 4.136, 9.572], [2.6, 8.028, 12.319], [6.676, 9.743, 7.772], [6.801, 7.912, 6.029], [5.627, 1.62, 7.449], [6.175, 0.134, 5.372], [3.937, 4.699, 13.785], [0.434, 5.36, 6.772], [0.163, 8.031, 6.079], [10.073, 8.426, 9.31], [0.262, 9.239, 10.452], [1.377, 5.304, 13.534], [2.512, 9.579, 12.752], [0.928, 6.899, 6.985], [2.892, 5.455, 8.562], [7.207, 5.324, 6.047], [4.71, 9.096, 10.628], [0.201, 6.197, 12.731], [3.323, 2.552, 9.204], [2.654, 5.789, 15.746], [10.369, 2.276, 18.145], [1.789, -0.165, 21.521], [10.533, 7.94, 23.531], [7.063, 6.254, 19.814], [1.694, 0.75, 15.879], [3.536, 1.252, 22.005], [2.266, 9.087, 17.726], [10.58, 0.985, 19.866], [7.037, -0.118, 23.476], [5.411, 3.468, 17.699], [10.534, 6.5, 22.008], [8.804, 8.632, 17.766], [5.36, 0.896, 17.84], [8.748, 4.896, 19.35], [5.284, 7.615, 21.718], [3.511, 6.262, 19.897], [1.893, 10.247, 19.432], [3.64, 8.977, 19.825], [5.285, 9.088, 23.106], [8.796, 5.086, 21.522], [3.535, -0.118, 23.478], [8.782, 7.612, 21.72], [3.762, 2.236, 18.025], [1.117, 4.197, 17.404], [4.468, 1.282, 13.408], [7.031, 7.941, 23.534], [5.285, 2.366, 21.714], [7.037, 5.131, 23.477], [5.286, 3.838, 23.105], [1.592, 4.993, 19.475], [7.001, 0.991, 19.863], [10.538, 5.131, 23.481], [3.536, 5.133, 23.479], [3.536, 7.942, 23.532], [8.796, -0.165, 21.522], [1.788, 5.085, 21.522], [10.538, -0.12, 23.479], [7.041, 7.463, 18.032], [7.006, 3.719, 19.622], [8.786, 2.364, 21.719], [10.556, 3.649, 19.639], [10.725, 9.05, 19.298], [7.144, 7.438, 15.863], [1.785, 7.613, 21.721], [8.37, 5.931, 17.605], [3.65, 7.638, 18.366], [3.534, 6.503, 22.007], [7.033, 6.502, 22.008], [1.786, 9.088, 23.107], [5.218, 6.266, 17.938], [3.275, 2.221, 16.138], [8.03, 4.224, 14.922], [5.29, -0.161, 21.521], [10.537, 2.691, 23.529], [8.786, 9.086, 23.107], [7.034, 2.692, 23.53], [1.788, 2.363, 21.718], [1.788, 3.837, 23.106], [8.862, 9.988, 19.408], [3.538, 2.691, 23.531], [8.741, 3.422, 17.819], [5.269, 4.853, 19.346], [7.035, 1.254, 22.006], [10.443, 6.179, 19.849], [7.741, 1.285, 13.282], [8.789, 3.837, 23.106], [5.382, 10.105, 19.436], [5.286, 8.765, 17.755], [7.091, 2.221, 18.172], [10.537, 1.25, 22.005], [5.287, 5.088, 21.52], [3.597, 1.033, 19.802], [8.539, 6.114, 15.464], [7.07, 8.944, 19.557], [6.084, 1.23, 12.026], [7.164, 1.767, 16.002], [0.424, 9.66, 15.972], [10.402, 1.94, 15.907], [0.289, 0.388, 11.929], [5.811, 9.949, 15.671], [10.574, 6.459, 16.194], [3.414, 10.121, 15.155], [0.291, 8.315, 17.345], [5.329, 3.39, 15.061], [1.828, 6.55, 17.965], [6.844, 3.439, 9.86], [3.362, 3.833, 19.218], [1.746, 1.258, 17.942], [2.61, 3.11, 12.574], [8.627, 2.32, 14.841], [8.805, 0.913, 18.028], [1.102, 7.432, 12.183]]}, "run_times": ["melt and quench of 2 cells with the learned potential PET-MAD, 64 runs (164 atoms): 3,184 to 4,962 s each on 4 vCPUs (AMD EPYC, Intel Xeon).", "r²SCAN relaxation, 128 runs (164 atoms): 120 to 1,260 s each on 16 vCPUs (AMD EPYC, Intel Xeon).", "HSE06 single point, 4 runs (164 atoms): 461 to 1,024 s each on 16 vCPUs (AMD EPYC, Intel Xeon)."]}